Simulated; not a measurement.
{"formula": "MgZrZn", "space_group": "P4mm", "property": "pair of antisites", "of": {"defect": "Mg and Zn on each other's sites", "charge": 0}, "method": {"name": "r²SCAN supercell, relaxed in a fixed cell", "program": "dft", "known_error": "It wasn't checked against measurement; in our tests larger cells changed it by up to 0.52 eV, and may change it by more where the two atoms aren't neighbours or leave their sites."}, "notes": ["Two nearby atoms of unlike elements, from among Mg, Zn and Zr, were exchanged in an antiferromagnetic supercell of 108 atoms that repeats every 9.4 Å, and all atoms were relaxed in the fixed cell.", "An element's sites are numbered in the order in which the structure lists them."], "caution": "Some of these results are doubtful; see the notes after them.", "values": {"energy_to_exchange_two_nearby_atoms_eV": 0.5}, "structure": {"cell": {"a": 3.126, "c": 11.951}, "sites": [["Mg", "1a", 0, 0, 0], ["Mg", "1b", 0.5, 0.5, 0.1909], ["Zr", "1a", 0, 0, 0.3876], ["Zr", "1a", 0, 0, 0.7], ["Zn", "1b", 0.5, 0.5, 0.5402], ["Zn", "1b", 0.5, 0.5, 0.8555]], "relaxed_in": "r²SCAN", "starting_structure": "a calculated one from the Alexandria database"}, "ground_state": {"method": "r²SCAN", "program": "dft", "energy_above_hull_meV_per_atom": 43, "magnetic_order": "antiferromagnetic", "kind_of_order_is_decided_in_this_method": false}, "notes_on_the_results": {"notes": ["Those differ slightly, which adds to the error of any difference between the runs, and can by itself fail a check.", "The cheapest pair is Mg2–Zn2 (4.01 Å), whose exchange takes 0.50 eV.", "The mean distance to the atoms that were nearest to each site goes from 3.18 to 3.10 Å with Zn on Mg2's site (8 Mg and 4 Zr) and from 2.94 to 2.97 Å with Mg on Zn2's site (4 Mg, 4 Zr and 4 Zn).", "It has a net moment of 1.37 μB.", "The final run's finer k-points raised the swap's energy by 0.09 eV, which is included. The swap is set against the supercell relaxed without it, which lies 0.03 eV under the undistorted crystal. A learned potential (PET-OMat) gave DFT its first guesses, and found no other low minimum by pushing the atoms around this pair, leaving aside any in which it goes back. Also relaxed: Mg1–Zn2 (2.80 Å), 0.10 eV higher; Mg1–Zr2 (3.59 Å), 0.38 eV higher; Mg2–Zn1 (4.17 Å), 0.38 eV higher; Mg1–Zr1 (4.63 Å), 0.53 eV higher; Mg2–Zr1 (3.23 Å), 0.55 eV higher; Mg1–Zn1 (5.92 Å), 0.57 eV higher; Mg2–Zr2 (6.27 Å), 0.64 eV higher; Zn1–Zr1 (2.87 Å), 1.17 eV higher. Part of that comparison is only on the relaxation's coarser k-points. The calculation didn't finish for Mg2–Zr2 (6.47 Å), which might be lower. Further pairs were relaxed only with that potential, which puts Zn2–Zr2 (2.89 Å), Zn2–Zr1 (6.73 Å), Zn2–Zr1 (6.01 Å) and Zn1–Zr2 (2.92 Å) higher, though it can misrank them.", "The remaining notes are on the crystal's structure and ground state.", "The magnetic order is undecided, since the lowest states are too close to rank with confidence. Only some starts reach its moments, and DFT often gives such a metal moments that the real one lacks, so this one's may not be real."]}, "run_times": {"this_property": ["The learned potential PET-OMat, relaxations of a supercell with an antisite pair (108 atoms, 14 defect positions): 77 s on 16 vCPUs (AMD EPYC).", "r²SCAN relaxation in a fixed cell, 11 runs (108 atoms, 8 k-points, spin-polarised): from 2.7 min (5 steps) to 39 min (9 steps) on 16 vCPUs, summing to 2.2 h.", "r²SCAN single point, 15 runs (spin-polarised): from 18 s (12 atoms, 648 k-points) to 63 min (108 atoms, 72 k-points) on 16 vCPUs, summing to 2.9 h.", "r²SCAN single point (12 atoms, 72 k-points, spin-polarised): 30 s on 4 vCPUs (Intel Xeon).", "r²SCAN single point, with its SCF unconverged (108 atoms, 8 k-points, spin-polarised): 42 min on 16 vCPUs (AMD EPYC).", "r²SCAN single point (108 atoms, 8 k-points, spin-polarised): 2.4 h on 32 vCPUs (Intel Xeon).", "r²SCAN relaxation in a fixed cell, with its SCF unconverged, 3 runs (108 atoms, 8 k-points, spin-polarised): from 99 min to 4.7 h (both of those: 2 steps) on 16 vCPUs, summing to 9.0 h.", "r²SCAN relaxation in a fixed cell, out of memory (108 atoms, 8 k-points, spin-polarised): 3 s on 32 vCPUs (Intel Xeon).", "r²SCAN relaxation in a fixed cell (108 atoms, 8 k-points, spin-polarised, 4 steps): 4.1 h on 32 vCPUs (Intel Xeon).", "Together these used 442 vCPU-hours.", "Its runs, timed or not, include those on the perfect crystal."]}}